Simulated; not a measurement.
{"material": "amorphous SiO₂/largely crystalline HfO₂ with an oxide layer of Mg, at 10.9×10¹⁴ cations/cm²", "family": "thinner and thicker dipole layers between amorphous silica and largely crystalline hafnia", "design": {"dopant": "Mg", "codopant": null, "share": 50, "cations": 12}, "added_cations_1e14_per_cm2": {"Mg": 10.88}, "method": "Learned potentials made this structure. NEP89 quenched the two films, and PET-MAD relaxed them, and then, with every mass set to 25 u, melted the middle of the stack at 5000 K, held it at 3200 K for 4.5 ps, cooled it to 1400 K in 9 ps and then to 100 K, and relaxed it. r²SCAN at 500 eV (PAW, Γ point, dipole correction) then relaxed it for up to 12 steps, towards 0.12 eV/Å. Atoms tagged 0 stayed where the potentials put them, and those tagged 2 moved as one body. The undoped stacks' and crystalline oxides' values were calculated beforehand in the DFT code, with the same PAW files. A threshold shift is the vacuum step of a blank, which is the same stack with a layer of HfO₂, less this stack's. The blank's layer has as many cations as this one. What HSE06 adds to the blank is taken from a blank with eight. No cell was tested for whether bonds still join the silica to the hafnia.", "check_against_measurements": "At this dose the method failed its check. With La, Al and Y, mean shifts from the blank were 0.37 V off, where predicting no shift gives 0.29, though the three came out in the measured order. From the stack with no layer, which wasn't the check's zero, they were 0.20 V off. The measured values were interpolated or scaled from other doses, and the other elements and quantities are unchecked at this one. Measured with Mg alone, in other stacks: −0.2 V (Ritzenthaler et al., ICICDT 2015) and −0.5 V (Sato et al., VLSI Symposium 2008), both at unknown doses.", "limits": "There is no silicon channel, gate metal or fixed charge, and the layer was put at the interface by hand. The potentials have no explicit long-range electrostatics. PET-MAD's energies favour large dipoles more than r²SCAN's do, so it probably exaggerates differences between layers. The slab's free faces can set its gap. The melt's height is fixed by an assumed volume for each oxide, which the added thickness mostly repeats.", "note": "This is one small glass. Its step scatters from glass to glass by 0.6 to 1.2 V, depending on the layer, so only the mean of many is a prediction. A state's shares are as the DFT code divides it among the atoms, and another division would give other shares.", "zero_of_the_shifts": "The blank only adds HfO₂ to HfO₂, which should shift nothing, yet its vacuum step lies 0.41 ± 0.05 V from that of the stack with no layer, for an unknown cause. So the zero of these shifts is unsure by about that much, and those from the blank were mostly more negative than the measured ones.", "threshold_shift_of_all_cells_V": {"mean": -0.498, "standard_error": 0.091, "cells": 128, "mean_from_the_stack_with_no_layer": -0.088}, "r2SCAN": {"vacuum_step_hafnia_less_silica_eV": 0.81, "slab_gap_eV": 3.265, "highest_filled_state_shares": {"O": 0.94, "Si": 0.0, "Hf": 0.04, "Mg": 0.01}, "lowest_empty_state_shares": {"O": 0.66, "Si": 0.2, "Hf": 0.02, "Mg": 0.12}, "threshold_shift_V": -2.209, "largest_force_left_eV_per_angstrom": 0.106, "dopants": {"Mg": {"effective_coordination_number": 4.36, "oxygen_bond_angstrom": 2.021, "share_of_its_oxygens_on_Si": 0.6, "share_of_its_oxygens_on_Hf": 0.52}}, "Si_O_Si_bridges": 37, "oxygens_on_one_Si": 22, "O_O_bonds": 0}, "structure_from_the_learned_potentials": {"cell_angstrom": [10.5, 10.5, 29.0], "elements": "O Si O O O Si Si Si Si O O Si O O Si O O Si O O O Si O O O O O Si Si Si O O O O O Si O Si O Si O O O Si Si O O O Si Si O O Si O Si O O O O O O Si O O Si O O O O O O Si Hf O O Hf O Hf O Hf O O Hf O Hf O O O O O Hf Hf Hf O O Hf O O O Hf O Hf O Hf O O O O Hf Hf Hf Hf O Hf O O O Hf O O O O O Hf O Hf O O O O Hf O O O O Hf O O O O O Hf O O Mg O Mg Mg Mg Mg O O Mg O Mg O O O Mg Mg O Mg O O O Mg Mg O", "tags": "000101101000011110101101111000110100010111000001100111101000011001010111222211211122221111112221221122221111221112222112212122111112211121222211111111111111111111111111", "positions_angstrom": [[9.705, 2.914, 5.566], [5.353, 4.503, 6.977], [2.316, 9.972, 6.091], [6.404, 2.728, 10.379], [0.91, 6.389, 7.907], [5.567, 7.811, 14.144], [1.637, 5.266, 15.84], [0.956, 6.766, 6.308], [7.202, 6.072, 12.083], [6.154, 0.969, 8.173], [7.594, 1.298, 6.004], [10.492, 2.656, 8.717], [0.578, 3.699, 7.621], [5.931, 7.632, 9.888], [4.954, 2.262, 11.252], [1.504, 7.24, 10.258], [1.969, 10.044, 10.565], [9.18, 1.547, 6.343], [5.808, 10.327, 10.21], [6.654, 5.392, 6.598], [1.119, 4.095, 14.805], [2.518, 9.69, 12.057], [1.204, 1.643, 9.095], [3.975, 9.029, 11.859], [9.637, 8.868, 12.305], [5.146, 1.362, 12.542], [10.154, 2.973, 12.848], [7.882, 5.614, 7.603], [3.874, 9.891, 6.628], [2.011, 6.292, 9.093], [1.593, 8.605, 12.869], [8.231, 6.826, 10.997], [5.508, 2.968, 6.46], [3.297, 5.987, 11.859], [10.183, 0.298, 5.993], [0.75, 9.684, 6.556], [4.953, 0.424, 5.925], [7.484, 7.678, 9.726], [9.308, 1.839, 7.942], [2.966, 4.56, 11.207], [9.994, 0.284, 10.381], [4.275, 3.684, 11.504], [0.666, 5.363, 5.484], [6.073, 1.426, 6.607], [3.725, 6.947, 6.79], [9.153, 5.271, 6.759], [5.13, 4.514, 8.598], [2.409, 4.81, 9.688], [0.154, 3.856, 11.596], [10.303, 4.247, 6.3], [4.221, 5.457, 6.333], [10.085, 3.413, 10.116], [0.895, 0.107, 9.538], [7.803, 0.28, 11.78], [6.348, 4.27, 9.721], [3.804, 10.355, 8.192], [2.481, 0.545, 12.975], [2.442, 7.147, 5.854], [4.506, 8.368, 6.553], [0.769, 9.697, 8.19], [0.193, 8.203, 6.091], [6.235, 7.415, 17.006], [1.541, 6.682, 15.012], [7.91, 7.113, 8.254], [4.909, 0.551, 9.142], [6.3, 5.194, 11.032], [7.689, 4.542, 8.824], [4.116, 1.702, 9.953], [3.37, 6.848, 8.386], [7.893, 5.267, 13.265], [6.189, 7.211, 12.734], [8.952, 9.827, 11.239], [0.96, 6.462, 23.077], [0.952, 2.46, 21.509], [0.96, 4.986, 21.693], [4.458, 1.208, 23.089], [10.043, 3.965, 19.811], [1.264, 7.278, 19.427], [2.71, 5.312, 23.509], [0.774, 2.338, 19.353], [3.057, 9.812, 15.924], [7.735, 4.215, 17.453], [6.207, 3.872, 21.983], [6.21, 0.06, 23.516], [0.956, 1.205, 23.089], [7.956, 10.239, 21.695], [6.538, 1.494, 18.753], [6.645, 9.319, 19.712], [10.385, 2.804, 17.501], [5.521, 0.943, 16.155], [6.795, 2.536, 16.754], [4.683, 2.177, 19.429], [7.958, 6.461, 23.08], [4.454, 7.709, 21.502], [0.958, 10.24, 21.688], [9.548, 4.57, 18.013], [2.707, 2.502, 23.463], [7.953, 2.462, 21.503], [1.48, 8.058, 17.495], [4.265, 0.44, 14.796], [6.21, 7.752, 23.457], [7.957, 1.21, 23.087], [4.459, 10.237, 21.7], [2.708, 3.87, 21.987], [9.962, 9.155, 15.772], [4.02, 0.427, 18.661], [1.084, 0.709, 17.944], [7.779, 7.638, 17.484], [6.208, 9.123, 21.985], [9.707, 9.126, 21.973], [2.487, 9.898, 17.968], [1.459, 2.222, 13.803], [9.809, 1.284, 19.955], [4.458, 6.456, 23.084], [2.702, 7.754, 23.454], [9.7, 2.506, 23.465], [7.954, 7.711, 21.494], [9.848, 7.415, 16.705], [2.774, 3.174, 19.66], [9.709, 5.317, 23.507], [4.457, 4.985, 21.694], [9.159, 5.935, 15.569], [9.708, 7.757, 23.444], [4.276, 4.982, 18.629], [4.454, 2.458, 21.504], [2.706, 9.123, 21.979], [0.375, 0.894, 14.7], [8.467, 0.021, 17.65], [9.791, 6.674, 18.744], [5.126, 8.569, 17.097], [9.848, 0.872, 16.542], [9.709, 0.062, 23.505], [6.208, 5.31, 23.508], [2.383, 8.948, 19.761], [9.508, 9.142, 19.902], [8.198, 0.282, 19.582], [2.703, 0.06, 23.508], [4.594, 3.192, 17.641], [7.957, 4.989, 21.692], [0.96, 7.711, 21.491], [6.205, 2.503, 23.458], [9.706, 3.874, 21.988], [5.616, 4.01, 19.814], [6.05, 3.766, 15.376], [5.862, 10.059, 12.128], [3.152, 5.141, 16.425], [8.126, 7.817, 19.491], [10.457, 7.248, 11.427], [0.156, 9.493, 13.98], [9.781, 4.851, 13.926], [2.716, 6.019, 19.328], [6.454, 7.091, 15.356], [2.553, 6.98, 13.337], [8.3, 9.084, 9.892], [7.296, 5.239, 15.246], [8.412, 1.978, 15.803], [5.628, 9.435, 14.031], [1.799, 3.554, 11.832], [3.043, 7.745, 16.043], [4.264, 7.445, 10.747], [0.66, 5.487, 17.105], [5.775, 10.176, 18.013], [4.077, 7.338, 14.435], [3.217, 2.224, 14.828], [10.473, 5.398, 12.047], [4.186, 3.618, 15.76], [7.432, 0.971, 9.938], [5.575, 6.13, 17.728]]}, "structure_after_r2SCAN": {"cell_angstrom": [10.5, 10.5, 29.0], "elements": "O Si O O O Si Si Si Si O O Si O O Si O O Si O O O Si O O O O O Si Si Si O O O O O Si O Si O Si O O O Si Si O O O Si Si O O Si O Si O O O O O O Si O O Si O O O O O O Si Hf O O Hf O Hf O Hf O O Hf O Hf O O O O O Hf Hf Hf O O Hf O O O Hf O Hf O Hf O O O O Hf Hf Hf Hf O Hf O O O Hf O O O O O Hf O Hf O O O O Hf O O O O Hf O O O O O Hf O O Mg O Mg Mg Mg Mg O O Mg O Mg O O O Mg Mg O Mg O O O Mg Mg O", "tags": "000101101000011110101101111000110100010111000001100111101000011001010111222211211122221111112221221122221111221112222112212122111112211121222211111111111111111111111111", "positions_angstrom": [[9.705, 2.914, 5.566], [5.353, 4.503, 6.977], [2.316, 9.972, 6.091], [6.402, 2.753, 10.384], [0.91, 6.389, 7.907], [5.497, 7.816, 14.017], [1.593, 5.355, 15.597], [0.956, 6.766, 6.308], [7.163, 6.039, 12.046], [6.154, 0.969, 8.173], [7.594, 1.298, 6.004], [10.492, 2.656, 8.717], [0.578, 3.699, 7.621], [5.925, 7.703, 9.808], [4.958, 2.27, 11.256], [1.361, 7.136, 10.27], [2.11, 10.016, 10.427], [9.18, 1.547, 6.343], [5.848, 10.373, 10.207], [6.654, 5.392, 6.598], [1.128, 4.124, 14.618], [2.623, 9.753, 11.946], [1.204, 1.643, 9.095], [4.077, 9.086, 11.809], [9.623, 8.774, 12.27], [5.22, 1.376, 12.538], [10.132, 2.876, 12.754], [7.882, 5.614, 7.603], [3.874, 9.891, 6.628], [2.011, 6.292, 9.093], [1.66, 8.76, 12.781], [8.184, 6.792, 10.955], [5.508, 2.968, 6.46], [3.27, 5.976, 11.824], [10.183, 0.298, 5.993], [0.75, 9.684, 6.556], [4.953, 0.424, 5.925], [7.474, 7.703, 9.698], [9.308, 1.839, 7.942], [2.95, 4.557, 11.154], [10.096, 0.229, 10.425], [4.237, 3.668, 11.525], [0.666, 5.363, 5.484], [6.073, 1.426, 6.607], [3.725, 6.947, 6.79], [9.153, 5.271, 6.759], [5.13, 4.514, 8.598], [2.438, 4.793, 9.626], [0.103, 3.832, 11.563], [10.303, 4.247, 6.3], [4.221, 5.457, 6.333], [10.034, 3.407, 10.08], [0.954, 0.097, 9.525], [7.872, 0.278, 11.749], [6.338, 4.27, 9.701], [3.804, 10.355, 8.192], [2.605, 0.679, 12.747], [2.442, 7.147, 5.854], [4.506, 8.368, 6.553], [0.769, 9.697, 8.19], [0.193, 8.203, 6.091], [6.225, 7.441, 16.792], [1.235, 6.775, 14.809], [7.91, 7.113, 8.254], [4.909, 0.551, 9.142], [6.216, 5.23, 10.98], [7.689, 4.542, 8.824], [4.127, 1.71, 9.952], [3.37, 6.848, 8.386], [7.806, 5.232, 13.235], [6.103, 7.206, 12.581], [9.005, 9.798, 11.225], [0.869, 6.472, 22.728], [0.86, 2.47, 21.16], [0.868, 4.995, 21.344], [4.367, 1.218, 22.74], [9.955, 4.028, 19.464], [1.226, 7.249, 19.125], [2.618, 5.321, 23.16], [0.704, 2.433, 19.035], [3.022, 9.828, 15.681], [7.657, 4.084, 17.202], [6.116, 3.881, 21.634], [6.118, 0.069, 23.166], [0.865, 1.214, 22.74], [7.864, 10.248, 21.346], [6.366, 1.511, 18.521], [6.558, 9.342, 19.352], [10.363, 2.9, 17.144], [5.512, 0.877, 15.997], [6.957, 2.328, 16.456], [4.532, 2.207, 19.103], [7.867, 6.47, 22.73], [4.363, 7.718, 21.152], [0.867, 10.25, 21.338], [9.472, 4.626, 17.653], [2.615, 2.511, 23.114], [7.862, 2.471, 21.154], [1.423, 8.062, 17.2], [4.259, 0.477, 14.619], [6.119, 7.761, 23.108], [7.866, 1.219, 22.738], [4.368, 10.246, 21.351], [2.617, 3.879, 21.638], [9.893, 9.243, 15.623], [3.865, 0.466, 18.349], [1.004, 0.793, 17.633], [7.753, 7.809, 17.15], [6.116, 9.133, 21.636], [9.616, 9.135, 21.624], [2.343, 9.933, 17.668], [1.54, 2.245, 13.651], [9.722, 1.351, 19.568], [4.367, 6.466, 22.735], [2.61, 7.764, 23.105], [9.609, 2.515, 23.116], [7.862, 7.721, 21.145], [9.925, 7.436, 16.425], [2.652, 3.262, 19.455], [9.618, 5.326, 23.158], [4.366, 4.994, 21.345], [9.11, 5.746, 15.584], [9.617, 7.766, 23.095], [4.375, 5.082, 18.578], [4.363, 2.467, 21.155], [2.615, 9.132, 21.63], [0.482, 0.872, 14.492], [8.231, 0.494, 17.238], [9.733, 6.739, 18.406], [5.006, 8.493, 16.841], [9.848, 1.014, 16.23], [9.618, 0.071, 23.156], [6.117, 5.319, 23.158], [2.292, 8.954, 19.433], [9.375, 9.25, 19.515], [8.079, 0.396, 19.288], [2.612, 0.069, 23.159], [4.331, 3.4, 17.475], [7.866, 4.998, 21.343], [0.869, 7.72, 21.142], [6.114, 2.512, 23.109], [9.615, 3.883, 21.639], [5.668, 3.962, 19.565], [6.024, 3.576, 15.17], [5.958, 10.088, 12.108], [3.176, 5.437, 15.944], [8.053, 7.883, 19.151], [10.256, 7.122, 11.318], [0.201, 9.483, 13.877], [9.631, 4.573, 13.934], [2.745, 6.101, 19.071], [6.352, 6.994, 15.164], [2.375, 7.025, 13.201], [8.346, 9.07, 9.875], [7.196, 5.107, 15.281], [8.567, 2.208, 15.292], [5.686, 9.421, 13.957], [1.757, 3.571, 11.743], [3.16, 7.679, 15.936], [4.552, 7.356, 11.05], [0.765, 5.48, 16.966], [5.608, 10.167, 17.768], [3.974, 7.418, 14.181], [3.236, 2.26, 14.729], [10.351, 5.336, 12.046], [4.18, 3.743, 15.588], [7.447, 1.006, 9.953], [5.717, 6.135, 17.589]]}, "run_times": ["melt and quench of 2 cells with the learned potential PET-MAD, 64 runs (168 atoms): 2,048 to 5,435 s each on 4 vCPUs (AMD EPYC, Intel Xeon).", "r²SCAN relaxation, 128 runs (168 atoms): 111 to 1,016 s each on 16 vCPUs (AMD EPYC, Intel Xeon).", "HSE06 single point, 4 runs (168 atoms): 385 to 671 s each on 16 vCPUs (AMD EPYC, Intel Xeon)."]}